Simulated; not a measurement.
{"formula": "Pt3Sn2Ge2", "space_group": "C2/m", "property": "relaxed structure and formation energy", "method": {"name": "r²SCAN", "program": "our DFT code", "known_error": "On alloys and other crystals with few anions or none in our tests, it missed measured formation enthalpies by 0.05 eV per atom and volumes by 1.5% on average. Its competing phases and elements may have used any of our builds. Put on one zero, their energies agreed within 0.13 meV per atom in nine of ten, but about one magnetic run in fifty ended in another state."}, "notes": ["The values with spin–orbit coupling rest on a further run, with no atom moved. All the others leave it out. In our tests on six compounds, our DFT code and VASP differed by 0.01 eV per atom on average in the coupling's effect on the formation energy.", "The hull is built from a list of measured and predicted phases of these elements, in the same method. Most of those were relaxed by a learned potential and then loosely by DFT, which in a few left the potential's cell as it was.", "In our tests the cohesive energies of 22 transition metals missed by 0.4 eV per atom on average, and a compound carries its elements' errors in proportion.", "The states at the Fermi level are averaged over about 0.1 eV.", "A label such as Pt1 counts that element's sites, in the structure's order.", "The formation energy is relative to fcc Pt, grey Sn and diamond Ge.", "Our list of phases has no other structure of this formula, so none was compared.", "r²SCAN puts grey tin, the reference for Sn, about 0.1 eV per atom too far below white tin, the metal (against the real difference in Mehl et al., arXiv:2010.07168). So a metal's formation energy can be about 0.1 eV too high for each Sn atom, as our fit to measured intermetallics also finds, with a wide scatter. That changes its energy above the hull only where elemental Sn is a competing phase."], "structure": {"cell": {"a": 13.795, "b": 3.747, "c": 5.804, "beta": 112.52}, "sites": [["Pt", "2a", 0, 0, 0], ["Pt", "4i", 0.2352, 0, 0.7952], ["Sn", "4i", 0.4241, 0, 0.2329], ["Ge", "4i", 0.1761, 0, 0.3335]], "relaxed_in": "r²SCAN", "before_relaxation": {"source": "a calculated one from the Alexandria database", "space_group": "C2/m", "cell": {"a": 13.926, "b": 3.804, "c": 5.794, "beta": 111.75}, "sites": [["Pt", "2a", 0, 0, 0], ["Pt", "4i", 0.2341, 0, 0.7958], ["Sn", "4i", 0.4237, 0, 0.2323], ["Ge", "4i", 0.1759, 0, 0.3296]]}}, "values": {"formation_energy_eV_per_atom": -0.402, "energy_above_hull_meV_per_atom": 91, "cohesive_energy_eV_per_atom": 4.88, "band_gap_eV": 0.0, "states_at_fermi_level_per_eV_per_atom": 0.32, "unenhanced_sommerfeld_coefficient_mJ_per_K2_per_mol_of_atoms": 0.76, "density_g_per_cm3": 11.6, "volume_Å3_per_atom": 19.79, "magnetic_order": "none", "formation_energy_with_spin_orbit_eV_per_atom": -0.374, "band_gap_with_spin_orbit_eV": 0.0, "states_at_fermi_level_with_spin_orbit_per_eV_per_atom": 0.32, "dimensions_of_bonding": 3, "is_polar": false, "nearest_neighbours_Å": {"Pt–Ge": 2.46, "Pt–Sn": 2.74}, "neighbours": {"Pt1": "2 Ge at 2.46 Å (180° apart) and 4 Sn at 2.74 Å", "Pt2": "3 Ge (1 at 2.48 and 2 at 2.50 Å), 3 Sn (2 at 2.84 and 1 at 2.86 Å) and 2 Pt at 2.93 Å", "Sn": "5 Pt (2 at 2.74, 2 at 2.84 and 1 at 2.86 Å) and 1 Sn at 3.00 Å", "Ge": "4 Pt (1 at 2.46, 1 at 2.48 and 2 at 2.50 Å) and 2 Ge at 2.90 Å"}, "shortest_distances_of_other_pairs_Å": {"Sn–Ge": 3.57}, "lowest_mixture_of_other_formulas": [{"formula": "PtSn", "space_group": "P6_3/mmc", "share_of_atoms": 0.571, "formation_energy_eV_per_atom": -0.607, "structure_is_from": "the Materials Project"}, {"formula": "Pt2Ge3", "space_group": "Pnma", "share_of_atoms": 0.357, "formation_energy_eV_per_atom": -0.408, "structure_is_from": "the Materials Project"}, {"formula": "Ge", "share_of_atoms": 0.071}], "energy_above_that_mixture_meV_per_atom": 91}, "notes_on_the_results": {"notes": ["DFT reaches this structure both by itself and after a learned potential has taken the relaxation's first steps. No distortion of lower symmetry was looked for, except any that an order of spins or orbitals brings, so the crystal may be unstable against one.", "No lower state came from starting with parallel spins."]}, "run_times": {"relaxation_and_ground_state": ["The learned potential PET-MAD, first guess at the structure, which DFT may not use (7 atoms): 14 s on 4 vCPUs (AMD EPYC).", "Our DFT code, r²SCAN single point, 5 runs (7 atoms): from 13 s (240 k-points, light settings) to 28 s (240 k-points, spin-polarised, light settings) on 4 vCPUs (Intel Xeon), summing to 94 s.", "Our DFT code, r²SCAN single point (7 atoms, 648 k-points): 17 s on 16 vCPUs (Intel Xeon).", "Our DFT code, r²SCAN relaxation, 3 runs (7 atoms): from 10 s (300 k-points, 7 steps) to 24 s (315 k-points, 12 steps) on 16 vCPUs, summing to 57 s.", "Our DFT code, r²SCAN relaxation (7 atoms, 135 k-points, 6 steps): 28 s on 4 vCPUs (Intel Xeon).", "Our DFT code, r²SCAN single point with band energies (7 atoms, 405 k-points, bands at 414 k-points): 9 s on 16 vCPUs (Intel Xeon).", "Our DFT code, r²SCAN single point with density of states (7 atoms, 135 k-points, 1,080-point k-mesh for the density of states): 12 s on 16 vCPUs (Intel Xeon).", "Our DFT code, r²SCAN+SOC single point with density of states (7 atoms, 135 k-points, 1,080-point k-mesh for the density of states): 33 s on 16 vCPUs (Intel Xeon).", "Together these used 43 vCPU-minutes."]}}